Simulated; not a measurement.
{"formula": "Mn3Fe2Sb(PO4)6", "space_group": "P1", "property": "orbital make-up of the electronic states", "method": {"name": "r²SCAN+U (U = 1.7 eV on Mn and 2.5 eV on Fe), with Löwdin's projections of the states", "program": "our DFT code", "known_error": "In our tests on eleven compounds of Cr to Ni, VASP's U, which acts on other orbitals than our DFT code's, gave the d states 1 to 9 points more of the valence edge, in one made the lowest empty state another band's, and moved the d states' centre up by up to 0.4 eV and the anion's p down by up to 0.6 in the five where those were compared, while another choice of orbitals often changes a share by 10 to 60% of itself."}, "notes": ["Our DFT code projects the states on free atoms' orbitals, made orthogonal by Löwdin's method, and our own script averages over energy, so counts and shares are approximate.", "A shell's centre is the mean energy of the middle 80% of its filled states, over all its element's atoms, and its marks are the means around their 10% and 90% points. Its count includes its share of the bonds, so a formally empty shell has one too.", "Energies are from the valence-band top, and states are counted down to −12 eV, or −17 for Sb 5s. A shell may have gaps between its marks, so its centre is a mean and needn't be a level. Weight in a distant band can pull a mark far out, and the centre too.", "The U lowers the filled states of the shell that it acts on and raises the empty ones, so these figures depend on its size.", "The shares of the highest filled and the lowest empty state are means over any states that are degenerate with them. Those within 0.3 eV can differ, since a flatter band nearby can outweigh that state.", "The rest of the states lies in shells that aren't named, such as most elements' outer s, or in no orbital, as between the atoms. Most metals' empty p shells aren't projected on, so their neighbours' counts and shares take in part of that weight.", "These states are calculated without spin–orbit coupling, which would split Sb 5p.", "The remaining notes are on the crystal's structure and ground state.", "In our tests on oxides, the gap in r²SCAN with a U missed measured ones by 0.5 eV on average, and was about as often too wide as too narrow.", "r²SCAN+U can choose the wrong magnetic order, or give one to a crystal that really has none.", "With a U, an order of the d orbitals can distort a crystal far more than it really does."], "caution": "Some of these results are doubtful; see the notes after them.", "values": {"filled_shells": {"Mn 3d": {"electrons_per_atom": 4.8, "centre_eV": -4.04, "lower_mark_eV": -7.1, "upper_mark_eV": -1.2}, "Fe 3d": {"electrons_per_atom": 6.1, "centre_eV": -3.41, "lower_mark_eV": -6.0, "upper_mark_eV": -0.4}, "Sb 5s": {"electrons_per_atom": 0.7, "centre_eV": -11.59, "lower_mark_eV": -12.4, "upper_mark_eV": -5.8}, "Sb 5p": {"electrons_per_atom": 1.1, "centre_eV": -8.33, "lower_mark_eV": -10.4, "upper_mark_eV": -4.4}, "P 3p": {"electrons_per_atom": 1.0, "centre_eV": -6.31, "lower_mark_eV": -8.3, "upper_mark_eV": -3.3}, "O 2p": {"electrons_per_atom": 5.0, "centre_eV": -4.16, "lower_mark_eV": -7.9, "upper_mark_eV": -1.6}}, "shares_within_0.3_eV_of_the_valence_band_top_percent": {"Fe 3d": 93, "O 2p": 4, "Mn 3d": 1, "the rest": 2}, "shares_within_0.3_eV_of_the_conduction_band_bottom_percent": {"Mn 3d": 61, "O 2p": 26, "P 3p": 2, "the rest": 11}, "shares_of_the_highest_filled_state_percent": {"Fe 3d": 93, "O 2p": 4, "Mn 3d": 1, "the rest": 2}, "shares_of_the_lowest_empty_state_percent": {"Mn 3d": 64, "O 2p": 22, "P 3p": 3, "the rest": 11}}, "structure": {"cell": {"a": 8.243, "b": 8.51, "c": 8.594, "alpha": 60.61, "beta": 62.02, "gamma": 89.56}, "sites": [["Mn", "1a", 0, 0, 0], ["Mn", "1a", 0.1379, 0.7037, 0.5827], ["Mn", "1a", 0.5041, 0.5031, 0.9949], ["Fe", "1a", 0.0869, 0.3666, 0.266], ["Fe", "1a", 0.5713, 0.8548, 0.288], ["Sb", "1a", 0.6416, 0.2135, 0.5718], ["P", "1a", 0.3037, 0.3996, 0.5004], ["P", "1a", 0.3205, 0.8136, 0.7828], ["P", "1a", 0.3272, 0.1088, 0.0728], ["P", "1a", 0.8146, 0.6055, 0.4992], ["P", "1a", 0.821, 0.31, 0.0821], ["P", "1a", 0.8207, 0.8901, 0.794], ["O", "1a", 0.0003, 0.8546, 0.6672], ["O", "1a", 0.0065, 0.6667, 0.4668], ["O", "1a", 0.1385, 0.0341, 0.1085], ["O", "1a", 0.1438, 0.2482, 0.7143], ["O", "1a", 0.1468, 0.8605, 0.898], ["O", "1a", 0.2801, 0.413, 0.3283], ["O", "1a", 0.3104, 0.2804, 0.0921], ["O", "1a", 0.3161, 0.6247, 0.9545], ["O", "1a", 0.3319, 0.5959, 0.4674], ["O", "1a", 0.3337, 0.794, 0.6091], ["O", "1a", 0.3716, 0.9624, 0.2292], ["O", "1a", 0.4976, 0.1712, 0.8487], ["O", "1a", 0.5048, 0.367, 0.4572], ["O", "1a", 0.509, 0.9723, 0.6554], ["O", "1a", 0.6326, 0.3508, 0.1122], ["O", "1a", 0.6368, 0.7404, 0.9117], ["O", "1a", 0.644, 0.5353, 0.7128], ["O", "1a", 0.7851, 0.755, 0.3279], ["O", "1a", 0.8043, 0.1151, 0.1132], ["O", "1a", 0.8134, 0.9185, 0.9609], ["O", "1a", 0.8312, 0.0884, 0.6186], ["O", "1a", 0.8346, 0.2824, 0.2751], ["O", "1a", 0.8378, 0.4351, 0.4643], ["O", "1a", 0.9993, 0.4626, 0.8892]], "relaxed_in": "r²SCAN+U (U = 1.7 eV on Mn and 2.5 eV on Fe)", "starting_structure": "a calculated one from the Materials Project"}, "ground_state": {"method": "r²SCAN+U", "program": "our DFT code", "energy_above_hull_meV_per_atom": 67, "magnetic_order": "antiferromagnetic"}, "notes_on_the_results": {"notes": ["What a shell has below the lowest energy that is counted, as in the 2s bands of N, O and F, is left out, so its count can be short. That limit may run through a band here, so the marks and centres of Sb 5p may depend on it.", "The remaining notes are on the crystal's structure and ground state.", "The crystal's relaxation began in space group R3 with 36 atoms in the primitive cell, and didn't keep that symmetry.", "The electrons with a U may settle in several states, and this is the lowest that a search found in this cell."]}, "run_times": {"this_property": ["Our DFT code, r²SCAN+U single point with density of states (72 atoms, 48 k-points, 245-point k-mesh for the density of states, spin-polarised): 30 min on 16 vCPUs (AMD EPYC)."]}}